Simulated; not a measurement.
{"subject": "A step of wet etching: the Si–H bond of Si(SiH₃)₂F–H, attacked in water by OH⁻, with 3 further water molecules", "context": "The cluster is a free molecule that stands for one site of silicon, with no lattice to hold it. The etchant is met in TMAH, KOH and ammonia baths. Clusters and etchants are crossed systematically, so this needn't be a workable etch, and one step's rate isn't a film's etch rate.", "cluster_smiles": "F[Si:1]([SiH3])([SiH3])[H:2]", "etchant_smiles": "[OH-:3]", "numbered_atoms": "1 is the centre, 2 leaves it, and 3 or an atom like it attacks. Protons on N, O, S and halogens are free to move, so the names are of the starting forms.", "total_charge": -1, "method": {"search": "A learned potential (OrbMol-v2), with a correction for the solvent that we fitted to DFT, searched at random for the complexes, intermediates and saddles, with protons passing directly or by way of the other molecules. It kept only paths on which the named etchant breaks the named bond, though a water may bind the centre too, and which leave the cluster's other bonds whole. So an attack by another of the molecules, on another bond or on a capping group may be faster. Most of that search ran on a quicker network that we taught to copy the potential, which then refined the lowest. All structures are closed shells, so no path by way of radicals, or of the solid's own electrons and holes, was searched.", "structures_and_vibrations": "B3LYP-D4 in PySCF, in a C-PCM continuum of water with SMD's radii (but at least 2 Å for metals), then converged the lowest candidates, followed each saddle downhill to both its ends by relaxations in short steps, and gave the vibrations, by differences of its forces. Its basis is def2-SVP on H to F, and def2-TZVP on heavier atoms without the main groups' f functions, with diffuse functions on N, chalcogens and halogens. Every structure, vibration and energy here is from DFT or beyond. ", "energies": "Final energies are single points by PySCF, in the def2-TZVPD basis with density fitting, in SMD's continuum of water at 25 °C, with SMD18's radii for Br and I and at least 2 Å for each metal. Elements past Kr have def2's scalar-relativistic core potentials, and there is no other relativity, no spin–orbit coupling and no counterpoise correction. The second continuum is C-PCM, with 1.2 times the van der Waals radii (1.32 Å for H, and at least 2.4 Å for metals) and no surface tensions. The values in a vacuum are on the same structures. There most ions with two or more negative charges don't bind their last electrons, which only the basis holds in. CCSD(T) is a composite estimate of its basis limit in a vacuum, with ωB97M-V's solvation energy added: Hartree–Fock in quadruple zeta, MP2's correlation extrapolated from triple and quadruple zeta (both by PySCF), and Psi4's DLPNO-CCSD(T) less its local MP2 in triple zeta, with its normal cut-offs, but for a tight one on pairs and looser ones on triples. The bases are jun-cc-pV(n+d)Z for H, B to F and Al to Cl, cc-pwCVnZ for the d block, and aug-cc-pwCVnZ less its highest diffuse shell for the heavier p block, with core potentials from Cu on. The d block's outer cores and the heavier p block's d shells are correlated, and other cores are frozen. On 14 small reactions of ours, the local approximation was 0.014 eV (0.6% of their mean size) from canonical CCSD(T) on average, and at most 0.04 eV (3%), and bound every complex a little too weakly.", "charges_and_bond_orders": "Charges, Wiberg's bond orders (both in intrinsic atomic orbitals) and frontier levels are ωB97M-V's in SMD. Atoms are numbered by their lines in that point's own structure, and angles are in degrees.", "free_energies": "A free energy adds to each method's energy the zero-point and thermal terms of a rigid rotor and harmonic oscillator, with Grimme's free-rotor entropy for soft modes, at 1 mol/L. Each state is the lowest arrangement that was found for it, with no symmetry number or entropy of conformers, so values are for one bond. Changes of conformer and of hydrogen bonds, the moves of protons away from an intermediate's centre or within the reactants' and products' complexes, and a metal's uptake of water are all taken to be fast.", "barriers_and_rates": "The barrier is the largest rise in free energy along the path, from the separate reactants, their complex, or any intermediate that is reached before that rise's top. B3LYP-D4, with estimated thermal terms, judges which minima off the path are so reached. But where such a minimum seemed deep enough to raise the barrier, and its way in lay within about 30 kJ/mol of that top, ωB97M-V at 25 °C settles it for all methods. Every method's barrier is along the path that is lowest by ωB97M-V, which needn't be its own lowest. Rates are Eyring's, with no tunnelling or recrossing. The continuum is that of pure water at 25 °C at every temperature, which is a rough stand-in for a hot or concentrated bath, and its own entropy is counted in the energy. Bringing molecules together costs a gas's entropy here, so a barrier from the separate reactants probably grows too fast with temperature, by roughly 15 kJ/mol in 100 K, and these rates give no reliable activation energy."}, "known_errors": "These calculations missed their check against measurements, in every method. On 31 measured rates of molecules in water, ωB97M-V's barriers are 13 kJ/mol (17%) off on average, which is over a hundredfold in rate. It orders 49 of 53 clearly different pairs of molecules' rates rightly, but its differences are about as far off as the measured ones are large. Against 19 etch rates of Si, Ge and their compounds, each taken as one site's barrier, it's 27 kJ/mol (30%) off, and orders only 16 of 21 clear pairs rightly, so it doesn't predict selectivities. Its 22 activation energies are 30 kJ/mol (51%) too low on average. No molecule tested an oxidation, fluoride's attack on Si, or any bond of Si or Ge but Si–O, and nothing tested HfO₂, ZrO₂, a low-k film or any III–V compound but AlN. For Si–Si and Si–H bonds, ωB97M-V's barriers are 4 kJ/mol (5%) off on average against five etch rates of silicon, in baths with no oxidant. Water's own path also runs in such a bath, so a barrier above water's doesn't mean that this etchant slows the step. In our own tests, three new searches in place of the one, with an earlier and less thorough way of following them up, moved 102 barriers by 4 kJ/mol (6%) on average, 13 of them by over 10, and by at most 26. Converging and vibrating the structures again in a triple-zeta basis on every atom moved 21 smaller cases' barriers by 1.2 kJ/mol (1.4%) on average, and by at most 4. The forces leave out the grid's response. Adding it, on a finer grid, moved 34 structures' free energies by 0.3 kJ/mol on average (0.4% of a typical barrier), and by at most 3.", "separate_reactants": {"about": "The zero of every level is the cluster alone at 1 mol/L, and the etchant together with its waters at 1 mol/L, each in the continuum.", "cluster": {"centre": "Si2", "centre's_charge": 0.74, "centre's_neighbours": [{"atoms": "Si2–H5", "group": "H, which leaves", "length_ang": 1.486, "bond_order": 0.92, "charge": -0.14}, {"atoms": "Si2–F1", "group": "F", "length_ang": 1.648, "bond_order": 0.59, "charge": -0.6, "hydrogen_bonds_accepted": 0, "angle_from_the_leaving_atom": 106}, {"atoms": "Si2–Si3", "group": "SiH₃", "length_ang": 2.352, "bond_order": 0.97, "charge": 0.37, "angle_from_the_leaving_atom": 111}, {"atoms": "Si2–Si4", "group": "SiH₃", "length_ang": 2.352, "bond_order": 0.97, "charge": 0.37, "angle_from_the_leaving_atom": 110}], "highest_filled_eV": -9.706, "lowest_empty_eV": 0.716}, "etchant_with_its_waters": {"molecules": "OH⁻ + 3 H₂O", "highest_filled_eV": -9.85}}, "mechanism": "associative: the centre takes a new group, and the bond breaks afterwards", "lowest_path_found": [{"point": "the reactants' complex", "molecules": "Si₃H₇F + OH⁻ + 3 H₂O", "free_energy_at_25_C_kJ_per_mol": {"ωB97M-V": 33.4, "PBE0-D3(BJ)": 37.6, "r²SCAN-D4": 33.2, "LC-ωPBE-D3(BJ)": 37.5, "CCSD(T)": 41.3, "ωB97M-V in C-PCM": 35.0}, "energy_without_thermal_terms_by_ωB97M-V_kJ_per_mol": -29.2, "centre": "Si2", "centre's_charge": 0.72, "centre's_neighbours": [{"atoms": "Si2–H5", "group": "H, which leaves", "length_ang": 1.481, "bond_order": 0.92, "charge": -0.15}, {"atoms": "Si2–F1", "group": "F", "length_ang": 1.675, "bond_order": 0.54, "charge": -0.62, "hydrogen_bonds_accepted": 0, "angle_from_the_leaving_atom": 101}, {"atoms": "Si2–Si3", "group": "SiH₃", "length_ang": 2.347, "bond_order": 0.97, "charge": 0.37, "angle_from_the_leaving_atom": 114}, {"atoms": "Si2–Si4", "group": "SiH₃", "length_ang": 2.346, "bond_order": 0.97, "charge": 0.37, "angle_from_the_leaving_atom": 115}]}, {"point": "saddle 1", "what": "Between the two ends of its descents, Si2–O6 forms, H20 moves from O6 to O9 and H22 moves from O9 to O7.", "unstable_mode_per_cm": "665i", "that_mode_mostly_changes": ["O7–H22", "O9–H22"], "free_energy_at_25_C_kJ_per_mol": {"ωB97M-V": 30.1, "PBE0-D3(BJ)": 32.3, "r²SCAN-D4": 26.4, "LC-ωPBE-D3(BJ)": 32.9, "CCSD(T)": 39.3, "ωB97M-V in C-PCM": 29.8}, "energy_without_thermal_terms_by_ωB97M-V_kJ_per_mol": -28.0, "note": "By ωB97M-V, with the thermal terms, it lies under a neighbouring minimum, and so is no barrier from that side.", "centre": "Si2", "centre's_charge": 0.72, "centre's_neighbours": [{"atoms": "Si2–H5", "group": "H, which leaves", "length_ang": 1.48, "bond_order": 0.92, "charge": -0.15}, {"atoms": "Si2–F1", "group": "F", "length_ang": 1.678, "bond_order": 0.53, "charge": -0.63, "hydrogen_bonds_accepted": 0, "angle_from_the_leaving_atom": 101}, {"atoms": "Si2–Si3", "group": "SiH₃", "length_ang": 2.346, "bond_order": 0.97, "charge": 0.37, "angle_from_the_leaving_atom": 115}, {"atoms": "Si2–Si4", "group": "SiH₃", "length_ang": 2.346, "bond_order": 0.97, "charge": 0.37, "angle_from_the_leaving_atom": 115}, {"atoms": "Si2–O6", "group": "OH₂", "length_ang": 2.507, "bond_order": 0.14, "charge": -0.76, "hydrogen_bonds_accepted": 1, "angle_from_the_leaving_atom": 75}], "other_changing_bonds": [{"atoms": "O6–H20", "length_ang": 1.023, "bond_order": 0.67}, {"atoms": "O7–H22", "length_ang": 1.279, "bond_order": 0.38}, {"atoms": "O9–H20", "length_ang": 1.562, "bond_order": 0.19}, {"atoms": "O9–H22", "length_ang": 1.158, "bond_order": 0.49}]}, {"point": "intermediate 1", "what": "an adduct", "molecules": "Si₃H₈OF⁻ + 3 H₂O", "free_energy_at_25_C_kJ_per_mol": {"ωB97M-V": -21.7, "PBE0-D3(BJ)": -11.4, "r²SCAN-D4": -14.8, "LC-ωPBE-D3(BJ)": -15.9, "CCSD(T)": -12.4, "ωB97M-V in C-PCM": -25.3}, "energy_without_thermal_terms_by_ωB97M-V_kJ_per_mol": -93.9, "centre": "Si2", "centre's_charge": 0.75, "centre's_neighbours": [{"atoms": "Si2–H5", "group": "H, which leaves", "length_ang": 1.484, "bond_order": 0.9, "charge": -0.17}, {"atoms": "Si2–F1", "group": "F", "length_ang": 1.933, "bond_order": 0.31, "charge": -0.67, "hydrogen_bonds_accepted": 1, "angle_from_the_leaving_atom": 85}, {"atoms": "Si2–Si3", "group": "SiH₃", "length_ang": 2.351, "bond_order": 0.95, "charge": 0.34, "angle_from_the_leaving_atom": 119}, {"atoms": "Si2–Si4", "group": "SiH₃", "length_ang": 2.356, "bond_order": 0.94, "charge": 0.32, "angle_from_the_leaving_atom": 121}, {"atoms": "Si2–O8", "group": "OH", "length_ang": 1.798, "bond_order": 0.53, "charge": -0.92, "hydrogen_bonds_accepted": 1, "angle_from_the_leaving_atom": 90}]}, {"point": "saddle 2", "what": "Between the two ends of its descents, Si2–H5 breaks, H16 moves from O6 to O7 and H17 moves from O7 to H5.", "unstable_mode_per_cm": "874i", "that_mode_mostly_changes": ["O7–H17", "H5–H17"], "free_energy_at_25_C_kJ_per_mol": {"ωB97M-V": 31.0, "PBE0-D3(BJ)": 25.9, "r²SCAN-D4": 13.9, "LC-ωPBE-D3(BJ)": 35.6, "CCSD(T)": 41.3, "ωB97M-V in C-PCM": 23.6}, "energy_without_thermal_terms_by_ωB97M-V_kJ_per_mol": -30.6, "centre": "Si2", "centre's_charge": 1.05, "centre's_neighbours": [{"atoms": "Si2–H5", "group": "H₂, which leaves", "length_ang": 2.103, "bond_order": 0.19, "charge": -0.3}, {"atoms": "Si2–F1", "group": "F", "length_ang": 1.675, "bond_order": 0.53, "charge": -0.63, "hydrogen_bonds_accepted": 0, "angle_from_the_leaving_atom": 176}, {"atoms": "Si2–Si3", "group": "SiH₃", "length_ang": 2.344, "bond_order": 0.93, "charge": 0.32, "angle_from_the_leaving_atom": 74}, {"atoms": "Si2–Si4", "group": "SiH₃", "length_ang": 2.344, "bond_order": 0.93, "charge": 0.33, "angle_from_the_leaving_atom": 74}, {"atoms": "Si2–O6", "group": "OH", "length_ang": 1.667, "bond_order": 0.74, "charge": -0.91, "hydrogen_bonds_accepted": 1, "angle_from_the_leaving_atom": 87}], "other_changing_bonds": [{"atoms": "H5–H17", "length_ang": 0.994, "bond_order": 0.48}, {"atoms": "O7–H17", "length_ang": 1.269, "bond_order": 0.39}]}, {"point": "the products' complex", "molecules": "Si₃H₆OF⁻ + H₂ + 3 H₂O", "free_energy_at_25_C_kJ_per_mol": {"ωB97M-V": -93.0, "PBE0-D3(BJ)": -84.7, "r²SCAN-D4": -98.1, "LC-ωPBE-D3(BJ)": -85.5, "CCSD(T)": -94.1, "ωB97M-V in C-PCM": -98.1}, "energy_without_thermal_terms_by_ωB97M-V_kJ_per_mol": -135.0, "centre": "Si2", "centre's_charge": 1.14, "centre's_neighbours": [{"atoms": "Si2–H5", "group": "H₂, which leaves", "length_ang": 4.006, "bond_order": 0, "charge": 0.0}, {"atoms": "Si2–F1", "group": "F", "length_ang": 1.662, "bond_order": 0.55, "charge": -0.61, "hydrogen_bonds_accepted": 0}, {"atoms": "Si2–Si3", "group": "SiH₃", "length_ang": 2.367, "bond_order": 0.9, "charge": 0.27}, {"atoms": "Si2–Si4", "group": "SiH₃", "length_ang": 2.367, "bond_order": 0.9, "charge": 0.27}, {"atoms": "Si2–O6", "group": "O", "length_ang": 1.59, "bond_order": 1.0, "charge": -1.06, "hydrogen_bonds_accepted": 2}]}], "barrier": {"at_25_C_kJ_per_mol": {"ωB97M-V": 52.7, "PBE0-D3(BJ)": 37.6, "r²SCAN-D4": 33.2, "LC-ωPBE-D3(BJ)": 51.5, "CCSD(T)": 53.7, "ωB97M-V in C-PCM": 48.9}, "range_over_the_methods_kJ_per_mol": 20.5, "that_range_as_percent_of_ωB97M-V's_barrier": 39, "by_ωB97M-V_it_runs": "from intermediate 1 to saddle 2", "its_parts_by_ωB97M-V_kJ_per_mol": {"energy_in_a_vacuum": 42.5, "the_continuum": 20.8, "zero_point_energy": -14.2, "thermal_enthalpy": -3.7, "minus_T_times_entropy": 7.2}, "the_same_rise_by_the_structures'_B3LYP-D4_kJ_per_mol": 44.7}, "rates": [{"celsius": 25, "barrier_by_ωB97M-V_kJ_per_mol": 52.7, "log10_of_the_rate_per_second_with_1_mol_per_L_of_etchant": {"ωB97M-V": 3.6, "PBE0-D3(BJ)": 6.2, "r²SCAN-D4": 7.0, "LC-ωPBE-D3(BJ)": 3.8, "CCSD(T)": 3.4, "ωB97M-V in C-PCM": 4.2}}, {"celsius": 80, "barrier_by_ωB97M-V_kJ_per_mol": 53.7, "log10_of_the_rate_per_second_with_1_mol_per_L_of_etchant": {"ωB97M-V": 4.9, "PBE0-D3(BJ)": 5.9, "r²SCAN-D4": 6.5, "LC-ωPBE-D3(BJ)": 5.1, "CCSD(T)": 4.8, "ωB97M-V in C-PCM": 5.5}}], "net_reaction": {"about": "That bond's reaction with the neutral reagent, between separate molecules in the continuum with no explicit water, each at 1 mol/L but for water, which is pure. Against eight measured equilibria, ωB97M-V's net reactions are 28 kJ/mol (109%) too favourable for the four in which HF replaces a borate's OH, and 6 (47%) off on average for the rest.", "smiles": "F[SiH]([SiH3])[SiH3] + O >> O[Si](F)([SiH3])[SiH3] + [H][H]", "free_energy_at_25_C_kJ_per_mol": {"ωB97M-V": -75.1, "PBE0-D3(BJ)": -67.2, "r²SCAN-D4": -79.7, "LC-ωPBE-D3(BJ)": -70.8, "CCSD(T)": -73.1, "ωB97M-V in C-PCM": -82.6}, "energy_without_thermal_terms_by_ωB97M-V_kJ_per_mol": -63.4}, "starts_in_the_search": 9094, "series": ["Si–H, with F or SiH₃ on the centre, in which what changes is the number of SiH₃ groups on the centre", "MF–H with two M′H₃ groups, in which what changes is the elements M and M′", "Si(SiH₃)₂F–H with each etchant"], "structures_ang": {"the separate cluster": ["F -0.343 1.756 -1.430", "Si 0.253 0.349 -0.811", "Si -1.535 -1.158 -0.560", "Si 1.355 0.847 1.206", "H 1.220 -0.153 -1.822", "H -0.989 -2.445 -0.057", "H -2.519 -0.628 0.420", "H -2.216 -1.387 -1.861", "H 1.949 -0.410 1.734", "H 0.391 1.387 2.200", "H 2.435 1.843 0.982"], "the reactants' complex": ["F -3.323 0.612 0.882", "Si -1.824 0.044 0.396", "Si -2.094 -0.411 -1.891", "Si -1.441 -1.813 1.779", "H -0.960 1.212 0.682", "O 2.138 0.343 1.921", "O 1.731 1.239 -1.567", "O 0.522 -0.698 -0.257", "O 2.902 2.338 0.366", "H -1.238 0.481 -2.717", "H -3.508 -0.210 -2.314", "H -1.724 -1.820 -2.186", "H -1.043 -2.992 0.966", "H -0.366 -1.537 2.767", "H -2.676 -2.170 2.531", "H 1.579 -0.162 1.302", "H 2.239 1.739 -0.780", "H 1.089 1.873 -1.918", "H 0.972 0.012 -0.814", "H 0.695 -1.541 -0.701", "H 3.855 2.351 0.197", "H 2.475 1.112 1.355"], "saddle 1": ["F 0.830 -3.319 -0.281", "Si 0.713 -1.659 -0.064", "Si 2.426 -0.799 -1.416", "Si 0.987 -1.381 2.249", "H -0.660 -1.410 -0.557", "O 0.399 0.818 0.154", "O -3.239 1.420 -0.885", "O -0.966 1.452 -2.308", "O -1.925 1.317 1.163", "H 1.877 -0.095 -2.605", "H 3.317 -1.890 -1.902", "H 3.260 0.161 -0.647", "H -0.257 -0.860 2.877", "H 2.087 -0.421 2.528", "H 1.327 -2.671 2.911", "H 1.058 1.381 0.586", "H -3.730 2.254 -0.888", "H -1.849 1.474 -1.836", "H -0.336 1.276 -1.583", "H -0.496 1.024 0.604", "H -2.234 0.562 1.685", "H -2.587 1.367 0.215"], "intermediate 1": ["F -0.515 -1.877 -0.610", "Si -0.763 0.040 -0.564", "Si -2.152 -0.314 -2.427", "Si 1.555 0.096 -0.980", "H -1.298 -0.196 0.800", "O 0.977 -0.121 3.180", "O 0.452 -2.531 1.774", "O -1.023 1.806 -0.346", "O 0.471 2.325 1.850", "H -3.363 -1.109 -2.065", "H -2.646 0.945 -3.060", "H -1.450 -1.083 -3.495", "H 2.104 1.475 -1.139", "H 2.345 -0.554 0.104", "H 1.889 -0.639 -2.236", "H 0.775 -0.898 2.616", "H 0.104 -2.345 0.866", "H 1.303 -2.970 1.628", "H 0.780 0.674 2.637", "H -0.775 2.358 -1.102", "H 1.309 2.701 1.543", "H -0.078 2.219 1.027"], "saddle 2": ["F 1.810 1.229 1.947", "Si 1.241 0.299 0.676", "Si 0.633 1.885 -0.941", "Si 3.044 -1.106 0.160", "H 0.638 -0.813 -1.005", "O -0.020 -0.411 1.503", "O -1.349 -1.683 -0.386", "O -2.257 1.341 1.782", "O -3.370 0.049 -0.458", "H -0.788 1.714 -1.347", "H 1.484 1.693 -2.147", "H 0.800 3.302 -0.501", "H 2.642 -2.534 0.284", "H 4.240 -0.909 1.032", "H 3.474 -0.864 -1.244", "H -0.583 -1.020 0.947", "H -0.241 -1.238 -0.816", "H -1.342 -2.636 -0.561", "H -1.443 0.799 1.837", "H -2.713 0.965 0.995", "H -3.247 0.583 -1.257", "H -2.653 -0.645 -0.501"], "the products' complex": ["F 2.455 0.177 2.110", "Si 1.439 0.137 0.796", "Si 1.704 2.279 -0.176", "Si 2.348 -1.569 -0.571", "H -1.517 -0.015 -1.904", "O -0.056 -0.162 1.244", "O -2.036 1.559 1.009", "O -3.706 -0.636 0.417", "O -1.416 -2.282 0.466", "H 0.901 2.388 -1.426", "H 3.124 2.557 -0.533", "H 1.250 3.358 0.747", "H 1.576 -1.681 -1.841", "H 2.298 -2.896 0.104", "H 3.767 -1.299 -0.935", "H -1.245 0.941 1.090", "H -0.802 0.147 -2.105", "H -1.876 2.065 0.198", "H -2.982 -1.301 0.397", "H -3.225 0.199 0.611", "H -1.146 -2.469 -0.445", "H -0.854 -1.496 0.748"]}, "run_times": ["search by a learned potential (OrbMol-v2) plus a model of solvation, 4 runs (11 to 22 atoms): 21 to 1,344 s each on 16 vCPUs (AMD EPYC, Intel Xeon).", "convergence of saddles, with the descents to their ends, by B3LYP-D4 in C-PCM water, in PySCF, 2 runs (22 atoms): 461 to 499 s each on 8 vCPUs (AMD EPYC).", "relaxation of the lowest candidates by B3LYP-D4 in C-PCM water, in PySCF, 3 runs (22 atoms): 265 to 411 s each on 8 vCPUs (AMD EPYC).", "vibrations by B3LYP-D4 in C-PCM water, in PySCF, 5 runs (22 atoms): 446 to 475 s each on 16 vCPUs (AMD EPYC, Intel Xeon).", "relaxation of the lowest candidates by B3LYP-D4 in C-PCM water, in PySCF, 5 runs (2 to 12 atoms): 12 to 141 s each on 4 vCPUs (AMD EPYC).", "vibrations by B3LYP-D4 in C-PCM water, in PySCF, 5 runs (2 to 12 atoms): 4 to 212 s each on 4 vCPUs (AMD EPYC).", "search by a learned potential (OrbMol-v2) plus a model of solvation, 2 runs (2 to 3 atoms): 10 to 13 s each on 4 vCPUs (AMD EPYC).", "def2-TZVPD single points in PySCF, in four functionals in SMD water, and in ωB97M-V also in C-PCM and a vacuum, 10 runs (2 to 22 atoms): 5 to 495 s each on 4 vCPUs (AMD EPYC, Intel Xeon)."]}